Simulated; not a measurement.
{"formula": "Na2PdIBr6", "space_group": "P1", "property": "relaxed structure and formation energy", "method": {"name": "r²SCAN+rVV10", "program": "dft"}, "notes": ["A learned potential took the relaxation's first steps, and DFT finished it. No distortion of lower symmetry was looked for, except any that an order of spins or orbitals brings, so the crystal may be unstable against one.", "The values with spin–orbit coupling rest on a further run, with no atom moved and the spins started along c. All the others leave it out.", "The hull is built from a list of measured and predicted phases of these elements, in the same method. Most of those were relaxed by a learned potential and then loosely by DFT, which in a few left the potential's cell as it was.", "In our tests the cohesive energies of 22 transition metals missed by 0.4 eV per atom on average, and a compound carries its elements' errors in proportion.", "A label such as Na1 counts that element's sites, in the structure's order.", "The formation energy is relative to bcc Na, fcc Pd (ferromagnetic in r²SCAN+rVV10, unlike the real metal; the moments lower that metal by about 10 meV per Pd atom), solid I₂ and solid Br₂.", "Our list of phases has no other structure of this formula, so none was compared.", "Its gap is called direct or indirect in the zone of the magnetic cell, which is twice as large as the crystal's primitive cell and folds its bands.", "Without a U, the gap in r²SCAN+rVV10 of a compound with moments on an open d shell can be several times too narrow.", "r²SCAN+rVV10 can choose the wrong magnetic order, or give one to a crystal that really has none."], "caution": "Some of these results are doubtful; see the notes after them.", "values": {"formation_energy_eV_per_atom": -0.795, "energy_above_hull_meV_per_atom": 82, "cohesive_energy_eV_per_atom": 2.5, "band_gap_eV": 0.55, "gap_is_direct": false, "least_direct_gap_eV": 0.7, "density_g_per_cm3": 4.1, "volume_Å3_per_atom": 30.76, "magnetic_order": "antiferromagnetic", "kind_of_order_is_decided_in_this_method": false, "net_moment_μB_per_formula_unit": 0.0, "formation_energy_with_spin_orbit_eV_per_atom": -0.795, "band_gap_with_spin_orbit_eV": 0.52, "dimensions_of_bonding": 3, "is_polar": true, "nearest_neighbours_Å": {"Pd–Br": 2.49, "I–Br": 2.71, "Na–Br": 2.86}, "neighbours": {"Na1": "6 Br (5 at 2.91 to 3.17 and 1 at 3.64 Å) and 1 I at 3.38 Å", "Na2": "6 Br at 2.86 to 3.20 Å [NaBr₆ octahedron, uneven bonds, angles 74 to 105°]", "Pd": "6 Br at 2.49 to 2.75 Å [PdBr₆ octahedron, uneven bonds, angles 86 to 95°]", "I": "2 Br at 2.71 Å (178° apart) and 1 Na at 3.38 Å", "Br1, Br2, Br5 and Br6": "1 Pd at 2.49 to 2.50 Å and 2 Na at 2.86 to 3.16 Å", "Br3": "1 I at 2.71 Å, 1 Pd at 2.75 Å (I–Br–Pd 115°) and 2 Na at 3.17 and 3.20 Å", "Br4": "1 I at 2.71 Å, 1 Pd at 2.71 Å and 2 Na at 3.02 and 3.64 Å"}, "lowest_mixture_of_other_formulas": [{"formula": "Na2PdBr6", "space_group": "P2_1/c", "share_of_atoms": 0.675, "formation_energy_eV_per_atom": -0.973, "structure_is_from": "OQMD"}, {"formula": "I3Br", "space_group": "Pmmn", "share_of_atoms": 0.133, "formation_energy_eV_per_atom": -0.052, "structure_is_by_analogy": true}, {"formula": "NaBr", "space_group": "Fm-3m", "share_of_atoms": 0.1, "formation_energy_eV_per_atom": -1.8, "structure_is_from": "the Materials Project"}, {"formula": "Pd3Br8", "space_group": "P4_32_12", "share_of_atoms": 0.092, "formation_energy_eV_per_atom": -0.371, "structure_is_by_analogy": true}], "energy_above_that_mixture_meV_per_atom": 82}, "structure": {"cell": {"a": 6.89, "b": 7.298, "c": 7.976, "alpha": 106.29, "beta": 103.69, "gamma": 117.68}, "sites": [["Na", "1a", 0, 0, 0], ["Na", "1a", 0.3653, 0.9683, 0.5381], ["Pd", "1a", 0.0599, 0.3539, 0.5501], ["I", "1a", 0.5669, 0.3626, 0.052], ["Br", "1a", 0.1779, 0.7483, 0.7609], ["Br", "1a", 0.223, 0.4947, 0.3327], ["Br", "1a", 0.5209, 0.4881, 0.7641], ["Br", "1a", 0.6089, 0.2227, 0.3313], ["Br", "1a", 0.8847, 0.2044, 0.7614], ["Br", "1a", 0.9454, 0.9608, 0.3447]], "relaxed_in": "r²SCAN+rVV10", "before_relaxation": {"source": "a calculated one from the Alexandria database", "space_group": "P1", "cell": {"a": 7.336, "b": 7.339, "c": 8.045, "alpha": 106.87, "beta": 102.32, "gamma": 116.57}, "sites": [["Na", "1a", 0, 0, 0], ["Na", "1a", 0.3626, 0.9615, 0.544], ["Pd", "1a", 0.0465, 0.334, 0.549], ["I", "1a", 0.5469, 0.338, 0.057], ["Br", "1a", 0.1547, 0.7279, 0.7578], ["Br", "1a", 0.2123, 0.4784, 0.3381], ["Br", "1a", 0.47, 0.4528, 0.7661], ["Br", "1a", 0.6279, 0.2102, 0.3357], ["Br", "1a", 0.8602, 0.1797, 0.7504], ["Br", "1a", 0.9586, 0.9481, 0.3434]]}}, "notes_on_the_results": {"notes": ["Through its 6 Br, Na1 shares edges with 1 Na and 1 Pd, and corners with 4 Na (Na–Br–Na 111 to 162°) and 4 Pd. Through its 6 Br, Na2 shares edges with 1 Na and 3 Pd, and corners with 4 Na (Na–Br–Na 111 to 162°). Through its 6 Br, Pd shares edges with 4 Na, and corners with 4 Na. That count leaves out I.", "The magnetic order is undecided, since the lowest states are too close to rank with confidence."], "on_the_method": {"known_error": "On compounds with a large volume per atom in our tests, it missed measured formation enthalpies by 0.06 eV per atom and volumes by 1.7% on average. Its competing phases and elements may have used any of our builds. Put on one zero, their energies agreed within 0.13 meV per atom in nine of ten, but about one magnetic run in fifty ended in another state."}}, "run_times": {"relaxation_and_ground_state": ["The learned potential PET-MAD, first guess at the structure, which DFT may not use (10 atoms): 10 s on 4 vCPUs (AMD EPYC).", "r²SCAN+rVV10 single point, 21 runs (spin-polarised): from 6 s (10 atoms, 48 k-points, light settings) to 54 s (10 atoms, 192 k-points) on 16 vCPUs, summing to 7.7 min.", "r²SCAN+rVV10 single point (10 atoms, 48 k-points, light settings): 6 s on 4 vCPUs (AMD EPYC).", "r²SCAN+rVV10 relaxation (10 atoms, 64 k-points, spin-polarised, 7 steps): 44 s on 16 vCPUs (Intel Xeon).", "r²SCAN+rVV10 single point with band energies, 4 runs (20 atoms, spin-polarised): from 25 s (24 k-points, bands at 14 k-points) to 3.3 min (90 k-points, bands at 130 k-points) on 16 vCPUs (Intel Xeon), summing to 5.9 min.", "r²SCAN+rVV10+SOC single point with band energies (20 atoms, 24 k-points, bands at 14 k-points): 67 s on 16 vCPUs (Intel Xeon).", "Together these used 4.1 vCPU-hours."]}}